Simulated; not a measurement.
{"formula": "TiAgAu4", "space_group": "Pmmm", "property": "Mössbauer parameters", "of": {"nucleus": "197Au"}, "method": {"name": "r²SCAN", "program": "dft", "known_error": "Those of linear gold(I) were 11 to 38% too small, and those of square-planar gold(III) up to 1.9 mm/s off, most of all where the measured one is near zero. These runs use the DFT code's usual PAW data, as the ground state did."}, "notes": ["The hyperfine field rests on the calculated magnetic order, leaves out its orbital and dipolar parts, which can be as large, and isn't given as a value. It has hardly been tested at this nucleus, and may be several times off.", "Spin–orbit coupling is left out, which can move the gradients at and beside Au. In our tests it moved some heavy elements' by next to nothing, and Bi's in Bi₂Se₃ by over half.", "The gradients are those of the magnetic state, whose order, uneven filling of the orbitals or slight distortion can give a site a gradient or an asymmetry that the structure's symmetry forbids.", "The line was fitted to shifts from −1.47 to +2.45 mm/s, so one outside that range may be further off.", "The remaining notes are on the crystal's structure and ground state.", "r²SCAN can give a metal moments that are too large, or that the real one lacks, and can choose the wrong order."], "caution": "Some of these results are doubtful; see the notes after them.", "values": {"sites": {"Au1": {"isomer_shift_mm_per_s": null, "quadrupole_splitting_mm_per_s": 0.32, "Vzz_1e21_V_per_m2": 2.75, "asymmetry": 0.75, "Vzz_axis": "along b", "contact_hyperfine_field_T": null}, "Au2": {"isomer_shift_mm_per_s": null, "quadrupole_splitting_mm_per_s": -0.73, "Vzz_1e21_V_per_m2": -6.84, "asymmetry": 0.03, "Vzz_axis": "along c (along its bonds to Ag and Au)", "contact_hyperfine_field_T": null}}}, "structure": {"cell": {"a": 3.044, "b": 3.818, "c": 8.908}, "sites": [["Ti", "1a", 0, 0, 0], ["Ag", "1h", 0.5, 0.5, 0.5], ["Au", "2q", 0, 0, 0.3295], ["Au", "2t", 0.5, 0.5, 0.1592]], "relaxed_in": "r²SCAN", "starting_structure": "a calculated one from the Alexandria database"}, "ground_state": {"method": "r²SCAN", "program": "dft", "energy_above_hull_meV_per_atom": 53, "magnetic_order": "ferromagnetic", "kind_of_order_is_decided_in_this_method": false}, "notes_on_the_results": {"notes": ["The parameters are for atoms at rest. Velocities are for the γ ray of 77.3 keV. The splitting has the sign of eQVzz, for the ground level's tabulated quadrupole moment Q of +547 mb (Stone, IAEA, INDC(NDS)-0833, 2021). A site's number counts its element's sites in the structure's order.", "At Au1 the isomer shift comes out as +0.79 mm/s.", "At Au1, a coarser mesh of k-points changes the quadrupole splitting by 0.01 mm/s.", "At Au1 the calculation gives a contact hyperfine field of −15.4 T, counted as positive along the crystal's net spin moment.", "At Au2 the isomer shift comes out as +2.96 mm/s.", "At Au2 the calculation gives a contact hyperfine field of −28.2 T, counted as positive along the crystal's net spin moment.", "By Löwdin's projections in the DFT code, Au1's d orbitals hold 9.77 electrons, and dxy + dx²−y² − (dxz + dyz)/2 − dz² is −0.02, with z along the axis of Vzz; Au2's d orbitals hold 9.65 electrons, and dxy + dx²−y² − (dxz + dyz)/2 − dz² is −0.01, with z along the axis of Vzz. These counts move charge from anions to cations, so they compare only between sites with like neighbours, and to about 0.03 electron. A positive imbalance makes Vzz more positive, but uneven p orbitals, which aren't counted, often outweigh it.", "The isomer shift is against a source in Pt, from the density at the nucleus by a straight line that is fitted to the measured shifts of 12 sites. It misses those by nearly a fifth of their range, so the shift isn't given as a value.", "The remaining notes are on the crystal's structure and ground state.", "The crystal's relaxation began in space group P4/mmm with 6 atoms in the primitive cell, and didn't keep that symmetry.", "The magnetic order is undecided, since the lowest states are too close to rank with confidence."]}, "run_times": {"this_property": ["r²SCAN single point with electric field gradients (12 atoms, 900 k-points, spin-polarised): 2.4 min on 16 vCPUs (Intel Xeon).", "r²SCAN single point with electric field gradients on a coarser k-mesh as a check (12 atoms, 440 k-points, spin-polarised): 84 s on 16 vCPUs (Intel Xeon).", "r²SCAN single point (12 atoms, 400 k-points, spin-polarised): 78 s on 16 vCPUs (Intel Xeon).", "Together these used 82 vCPU-minutes."]}}